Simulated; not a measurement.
{"material": "amorphous SiO₂/largely crystalline HfO₂ with an oxide layer of 75% Tc and 25% Nb", "family": "dipole layers between amorphous silica and largely crystalline hafnia", "design": {"dopant": "Nb", "codopant": "Tc", "share": 75}, "added_cations_1e14_per_cm2": {"Nb": 1.81, "Tc": 5.44}, "method": "Learned potentials made this structure. NEP89 quenched the two films, and PET-MAD relaxed them, and then, with every mass set to 25 u, melted the middle of the stack at 5000 K, held it at 3200 K for 4.5 ps, cooled it to 1400 K in 9 ps and then to 100 K, and relaxed it. r²SCAN at 500 eV (PAW, Γ point, dipole correction) then relaxed it for up to 12 steps, towards 0.12 eV/Å. Atoms tagged 0 stayed where the potentials put them, and those tagged 2 moved as one body. The undoped stacks' and crystalline oxides' values were calculated beforehand in the DFT code, with the same PAW files. A threshold shift is the vacuum step of a blank, which is the same stack with a layer of HfO₂, less this stack's. In trials with Tc alone, no chain of bonds joined the silica to the hafnia in 8 of 11 cells. The shift of such a cell is that of two separate faces with the oxide between them, and not of a bonded gate stack.", "check_against_measurements": "This method missed its check: for six elements, differences between mean shifts were 0.32 V off, where 0.25 was allowed and predicting no change gives 0.44. That supports a large change's direction, and not its size. The other quantities are unchecked. No measured shift was compared for Nb. No measured shift was compared for Tc.", "limits": "There is no silicon channel, gate metal or fixed charge, and the layer was put at the interface by hand. The potentials have no explicit long-range electrostatics. PET-MAD's energies favour large dipoles more than r²SCAN's do, so it probably exaggerates differences between layers. The slab's free faces can set its gap. The melt's height is fixed by an assumed volume for each oxide, which the added thickness mostly repeats.", "note": "This is one small glass. Its step scatters from glass to glass by 0.6 to 1.2 V, depending on the layer, so only the mean of many is a prediction. A state's shares are as the DFT code divides it among the atoms, and another division would give other shares.", "zero_of_the_shifts": "The blank only adds HfO₂ to HfO₂, which should shift nothing, yet its vacuum step lies 0.26 ± 0.05 V from that of the stack with no layer, for an unknown cause. So the zero of these shifts is unsure by about that much, and those from the blank were mostly more negative than the measured ones.", "r2SCAN": {"vacuum_step_hafnia_less_silica_eV": -2.573, "slab_gap_eV": 1.707, "highest_filled_state_shares": {"O": 0.96, "Si": 0.04, "Hf": 0.0, "Tc": 0.0, "Nb": 0.0}, "lowest_empty_state_shares": {"O": 0.5, "Si": 0.0, "Hf": 0.01, "Tc": 0.49, "Nb": 0.0}, "threshold_shift_V": 1.222, "largest_force_left_eV_per_angstrom": 1.32, "dopants": {"Nb": {"effective_coordination_number": 6.34, "oxygen_bond_angstrom": 2.026, "share_of_its_oxygens_on_Si": 0.0, "share_of_its_oxygens_on_Hf": 0.92}, "Tc": {"effective_coordination_number": 3.83, "oxygen_bond_angstrom": 1.714, "share_of_its_oxygens_on_Si": 0.0, "share_of_its_oxygens_on_Hf": 0.3}}, "Si_O_Si_bridges": 48, "oxygens_on_one_Si": 0, "O_O_bonds": 0}, "structure_from_the_learned_potentials": {"cell_angstrom": [10.5, 10.5, 32.0], "elements": "O O O O Si O O Si O Si O Si O O O O O Si Si O O Si Si Si O Si O O O Si O O O Si Si O O O Si O Si O O Si O Si O O Si O O O O O Si O O O O O O Si O Si Si O O O Si O O Si O O Hf O O O O O Hf O Hf Hf O O O Hf Hf O Hf Hf O O Hf Hf O O O O O O O O O Hf O O Hf Hf O O O O O O O Hf O O O Hf Hf Hf O Hf Hf O O O Hf O O O Hf O O O Hf O Hf O Hf O O O O O O Tc O Tc O O O O O O Nb O O Tc O O O O Nb Tc O O Tc O O O O Tc O O", "tags": "1110101011001110101010100111111101010000011100000000000110011100111100011122121222121121222221111111221212212122121121211121112222122112211121221111111111111111111111111111111111", "positions_angstrom": [[2.366, 5.816, 11.652], [7.687, 8.391, 9.759], [9.834, 2.486, 12.184], [5.884, 2.443, 5.702], [0.703, 1.779, 11.68], [0.564, 1.267, 5.617], [7.213, 1.757, 12.167], [8.22, 1.629, 8.502], [8.665, 6.029, 9.657], [3.623, 5.339, 10.722], [4.979, 0.571, 7.467], [3.121, 4.092, 7.885], [6.499, 9.671, 11.838], [0.426, 9.374, 9.884], [0.887, 8.04, 12.105], [8.508, 2.124, 5.462], [9.06, 9.321, 11.81], [9.2, 8.319, 6.079], [1.397, 8.273, 9.19], [8.0, 7.351, 5.473], [5.768, 0.945, 10.035], [5.835, 0.018, 8.72], [7.677, 8.595, 11.376], [1.862, 1.843, 8.979], [3.276, 1.653, 5.833], [4.295, 7.814, 9.277], [8.467, 2.134, 9.989], [3.144, 4.95, 9.234], [10.14, 5.741, 11.816], [0.959, 6.57, 11.378], [7.981, 4.285, 11.537], [0.899, 6.837, 9.768], [7.012, 6.582, 7.75], [8.595, 5.767, 11.273], [3.934, 6.487, 6.372], [2.909, 8.523, 9.724], [9.583, 1.3, 7.699], [5.411, 6.386, 5.677], [4.66, 1.943, 6.652], [0.157, 7.94, 5.43], [6.974, 6.236, 6.149], [0.715, 0.22, 12.12], [3.203, 1.888, 9.926], [8.364, 2.699, 11.503], [1.915, 0.639, 7.888], [9.534, 1.0, 6.095], [1.792, 3.168, 8.017], [2.84, 7.321, 5.512], [8.152, 7.243, 8.71], [7.395, 0.229, 8.314], [2.162, 9.77, 5.626], [4.149, 7.168, 7.813], [7.429, 4.682, 5.83], [3.195, 5.057, 6.597], [1.643, 8.293, 6.01], [4.607, 1.367, 12.18], [4.612, 6.639, 10.406], [9.048, 9.944, 5.828], [7.467, 2.858, 7.744], [7.741, 7.033, 11.921], [4.178, 3.946, 11.387], [6.041, 0.766, 11.62], [4.41, 3.12, 7.741], [1.981, 0.748, 6.242], [3.562, 2.408, 11.446], [0.662, 1.831, 10.046], [5.346, 9.027, 9.09], [2.1, 2.447, 12.195], [7.337, 3.072, 6.136], [9.196, 7.953, 7.682], [1.437, 8.235, 7.606], [0.143, 9.363, 11.498], [3.972, 5.927, 22.568], [6.0, 4.705, 17.092], [2.206, 0.493, 26.142], [0.453, 6.892, 26.566], [5.629, 6.031, 20.696], [2.209, 9.74, 24.558], [8.117, 2.21, 16.244], [5.707, 9.747, 24.554], [9.205, 0.494, 26.14], [5.706, 7.22, 24.755], [7.427, 7.379, 20.98], [5.706, 0.497, 26.139], [3.843, 4.657, 18.757], [8.696, 4.241, 14.492], [5.706, 1.97, 24.749], [3.905, 2.035, 21.244], [7.457, 8.334, 25.038], [7.457, 4.452, 26.511], [5.706, 5.746, 26.143], [0.458, 3.079, 25.04], [3.957, 4.451, 26.515], [0.443, 8.618, 22.931], [6.137, 4.789, 19.086], [7.352, 1.987, 20.872], [3.867, 8.604, 22.883], [2.239, 5.926, 20.81], [3.572, 1.867, 18.96], [4.006, 3.36, 22.895], [0.456, 4.449, 26.512], [9.207, 7.215, 24.746], [7.521, 3.34, 22.634], [7.459, 6.894, 26.565], [7.423, 0.609, 22.533], [7.457, 3.084, 25.038], [2.206, 7.212, 24.752], [0.372, 6.736, 19.355], [3.955, 8.332, 25.042], [9.177, 4.731, 22.472], [7.456, 9.702, 26.513], [0.455, 9.699, 26.509], [7.36, 5.891, 22.57], [2.206, 1.962, 24.751], [3.922, 0.622, 22.714], [1.118, 4.427, 18.803], [3.954, 6.892, 26.57], [2.174, 9.928, 22.484], [9.207, 1.966, 24.751], [0.975, 8.758, 16.058], [0.502, 5.938, 22.603], [2.221, 4.694, 22.455], [3.956, 3.083, 25.04], [5.71, 4.726, 22.405], [7.368, 8.841, 19.359], [9.192, 10.033, 22.428], [2.206, 5.743, 26.144], [5.706, 4.498, 24.556], [3.955, 1.642, 26.566], [3.957, 9.701, 26.515], [0.521, 2.073, 21.347], [7.455, 1.644, 26.564], [9.204, 9.743, 24.555], [2.224, 6.326, 17.277], [5.686, 9.99, 22.435], [9.207, 4.492, 24.554], [0.456, 1.641, 26.57], [8.861, 9.874, 17.23], [9.397, 5.048, 19.21], [9.162, 6.165, 21.026], [9.206, 5.745, 26.138], [0.445, 3.36, 22.962], [0.457, 8.329, 25.037], [2.208, 4.491, 24.559], [2.106, 8.389, 21.09], [5.682, 3.388, 14.544], [7.619, 6.175, 19.105], [3.715, 9.664, 19.469], [9.876, 3.765, 20.765], [9.23, 3.424, 15.866], [6.054, 6.101, 14.545], [5.355, 4.814, 15.374], [0.46, 0.635, 22.776], [9.358, 4.586, 17.258], [9.259, 1.11, 20.93], [3.602, 7.159, 19.314], [3.299, 8.463, 14.619], [1.207, 0.18, 18.583], [0.415, 7.327, 21.182], [1.856, 0.288, 14.454], [9.404, 8.591, 20.968], [7.45, 10.066, 18.117], [2.228, 3.278, 21.059], [6.119, 9.923, 17.096], [5.614, 0.889, 20.875], [3.684, 5.036, 15.412], [3.916, 7.344, 21.144], [2.888, 0.312, 18.563], [5.513, 3.446, 20.754], [0.236, 2.724, 15.566], [2.393, 5.621, 18.774], [5.547, 8.44, 21.089], [2.159, 0.807, 20.896], [3.307, 10.37, 16.863], [7.721, 3.662, 19.516], [2.334, 9.544, 15.464], [7.488, 8.603, 22.784], [7.411, 1.131, 18.914]]}, "structure_after_r2SCAN": {"cell_angstrom": [10.5, 10.5, 32.0], "elements": "O O O O Si O O Si O Si O Si O O O O O Si Si O O Si Si Si O Si O O O Si O O O Si Si O O O Si O Si O O Si O Si O O Si O O O O O Si O O O O O O Si O Si Si O O O Si O O Si O O Hf O O O O O Hf O Hf Hf O O O Hf Hf O Hf Hf O O Hf Hf O O O O O O O O O Hf O O Hf Hf O O O O O O O Hf O O O Hf Hf Hf O Hf Hf O O O Hf O O O Hf O O O Hf O Hf O Hf O O O O O O Tc O Tc O O O O O O Nb O O Tc O O O O Nb Tc O O Tc O O O O Tc O O", "tags": "1110101011001110101010100111111101010000011100000000000110011100111100011122121222121121222221111111221212212122121121211121112222122112211121221111111111111111111111111111111111", "positions_angstrom": [[2.376, 5.819, 11.649], [7.697, 8.39, 9.764], [9.838, 2.47, 12.19], [5.884, 2.443, 5.702], [0.712, 1.769, 11.685], [0.564, 1.267, 5.617], [7.205, 1.772, 12.166], [8.22, 1.629, 8.502], [8.666, 6.027, 9.657], [3.628, 5.339, 10.713], [4.979, 0.571, 7.467], [3.121, 4.092, 7.885], [6.516, 9.676, 11.837], [0.45, 9.39, 9.897], [0.908, 8.043, 12.109], [8.508, 2.124, 5.462], [9.081, 9.329, 11.807], [9.2, 8.319, 6.079], [1.407, 8.284, 9.19], [8.0, 7.351, 5.473], [5.764, 0.942, 10.04], [5.835, 0.018, 8.72], [7.698, 8.603, 11.377], [1.862, 1.843, 8.979], [3.276, 1.653, 5.833], [4.302, 7.814, 9.274], [8.47, 2.135, 9.99], [3.132, 4.952, 9.233], [10.154, 5.749, 11.811], [0.973, 6.579, 11.374], [8.008, 4.288, 11.563], [0.902, 6.85, 9.767], [7.012, 6.582, 7.75], [8.611, 5.771, 11.269], [3.934, 6.487, 6.372], [2.92, 8.523, 9.729], [9.583, 1.3, 7.699], [5.411, 6.386, 5.677], [4.66, 1.943, 6.652], [0.157, 7.94, 5.43], [6.974, 6.236, 6.149], [0.748, 0.218, 12.167], [3.204, 1.886, 9.924], [8.373, 2.695, 11.502], [1.915, 0.639, 7.888], [9.534, 1.0, 6.095], [1.792, 3.168, 8.017], [2.84, 7.321, 5.512], [8.152, 7.243, 8.71], [7.395, 0.229, 8.314], [2.162, 9.77, 5.626], [4.149, 7.168, 7.813], [7.429, 4.682, 5.83], [3.195, 5.057, 6.597], [1.643, 8.293, 6.01], [4.605, 1.373, 12.186], [4.622, 6.634, 10.4], [9.048, 9.944, 5.828], [7.467, 2.858, 7.744], [7.761, 7.038, 11.929], [4.188, 3.946, 11.375], [6.04, 0.766, 11.624], [4.41, 3.12, 7.741], [1.981, 0.748, 6.242], [3.564, 2.414, 11.437], [0.666, 1.81, 10.052], [5.354, 9.024, 9.089], [2.1, 2.469, 12.182], [7.337, 3.072, 6.136], [9.196, 7.953, 7.682], [1.437, 8.235, 7.606], [0.168, 9.37, 11.511], [4.334, 4.985, 23.584], [6.515, 3.281, 18.112], [2.563, -0.45, 27.091], [0.811, 5.948, 27.516], [5.952, 5.105, 21.652], [2.567, 8.796, 25.507], [8.723, 1.004, 17.352], [6.064, 8.804, 25.504], [9.562, -0.449, 27.089], [6.064, 6.277, 25.704], [7.712, 6.417, 21.888], [6.063, -0.446, 27.088], [4.33, 3.817, 19.639], [9.088, 3.055, 15.571], [6.063, 1.027, 25.698], [4.256, 1.075, 22.204], [7.814, 7.39, 25.987], [7.814, 3.508, 27.461], [6.063, 4.803, 27.092], [0.815, 2.136, 25.989], [4.315, 3.507, 27.464], [0.811, 7.688, 23.884], [6.555, 3.808, 20.056], [7.692, 1.06, 21.849], [4.225, 7.624, 23.848], [2.644, 5.048, 21.793], [4.212, 1.055, 19.947], [4.359, 2.407, 23.846], [0.813, 3.506, 27.461], [9.564, 6.272, 25.695], [7.882, 2.403, 23.62], [7.816, 5.95, 27.514], [7.778, -0.321, 23.504], [7.814, 2.14, 25.987], [2.563, 6.269, 25.701], [0.678, 5.922, 20.326], [4.312, 7.388, 25.991], [9.538, 3.812, 23.41], [7.814, 8.758, 27.462], [0.812, 8.756, 27.458], [7.7, 4.946, 23.506], [2.564, 1.019, 25.7], [4.282, -0.346, 23.683], [1.574, 3.718, 19.725], [4.311, 5.949, 27.519], [2.513, 9.035, 23.436], [9.565, 1.022, 25.7], [2.115, 8.916, 15.724], [0.849, 5.011, 23.555], [2.554, 3.757, 23.387], [4.313, 2.14, 25.989], [6.068, 3.77, 23.365], [7.697, 7.945, 20.342], [9.551, 9.122, 23.376], [2.563, 4.8, 27.093], [6.063, 3.555, 25.506], [4.313, 0.699, 27.515], [4.315, 8.758, 27.464], [0.9, 1.151, 22.256], [7.812, 0.701, 27.513], [9.561, 8.8, 25.504], [2.746, 5.427, 18.07], [6.061, 9.045, 23.378], [9.564, 3.549, 25.503], [0.813, 0.697, 27.519], [9.593, 9.006, 18.617], [9.867, 4.198, 20.18], [9.507, 5.29, 22.003], [9.563, 4.802, 27.087], [0.811, 2.418, 23.903], [0.814, 7.386, 25.986], [2.566, 3.548, 25.508], [2.503, 7.514, 22.04], [5.962, 1.512, 15.885], [7.979, 5.249, 20.048], [3.689, 8.921, 19.379], [10.361, 2.921, 21.703], [9.699, 2.325, 16.954], [5.892, 4.232, 15.464], [5.58, 3.008, 16.566], [0.809, -0.286, 23.717], [9.739, 3.534, 18.304], [9.609, 0.23, 21.887], [3.916, 6.325, 20.235], [4.563, 9.426, 14.644], [1.616, 0.306, 19.178], [0.767, 6.44, 22.14], [2.642, 0.841, 14.558], [9.816, 7.74, 21.908], [8.005, 9.164, 19.125], [2.612, 2.363, 21.976], [6.954, 8.943, 17.833], [5.96, -0.07, 21.84], [3.933, 3.002, 16.948], [4.229, 6.401, 22.213], [3.276, -0.017, 18.946], [5.881, 2.503, 21.722], [0.776, 1.782, 16.665], [2.924, 4.839, 19.615], [5.83, 7.528, 21.996], [2.528, -0.117, 21.862], [3.746, 10.704, 17.213], [8.139, 2.771, 20.637], [3.276, 10.09, 15.461], [7.824, 7.663, 23.692], [7.711, 0.225, 19.887]]}, "run_times": ["melt and quench of 2 cells with the learned potential PET-MAD, 64 runs (178 atoms): 2,289 to 5,426 s each on 4 vCPUs (AMD EPYC, Intel Xeon).", "r²SCAN relaxation, 127 runs (178 atoms): 216 to 880 s each on 16 vCPUs (AMD EPYC, Intel Xeon).", "HSE06 single point, 4 runs (178 atoms): 954 to 1,669 s each on 16 vCPUs (AMD EPYC, Intel Xeon)."]}